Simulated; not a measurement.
{"material": "amorphous SiO₂/largely crystalline HfO₂ with an oxide layer of 75% Al and 25% Li", "family": "dipole layers between amorphous silica and largely crystalline hafnia", "design": {"dopant": "Al", "codopant": "Li", "share": 25}, "added_cations_1e14_per_cm2": {"Al": 5.44, "Li": 1.81}, "method": "Learned potentials made this structure. NEP89 quenched the two films, and PET-MAD relaxed them, and then, with every mass set to 25 u, melted the middle of the stack at 5000 K, held it at 3200 K for 4.5 ps, cooled it to 1400 K in 9 ps and then to 100 K, and relaxed it. r²SCAN at 500 eV (PAW, Γ point, dipole correction) then relaxed it for up to 12 steps, towards 0.12 eV/Å. Atoms tagged 0 stayed where the potentials put them, and those tagged 2 moved as one body. The undoped stacks' and crystalline oxides' values were calculated beforehand in the DFT code, with the same PAW files. A threshold shift is the vacuum step of a blank, which is the same stack with a layer of HfO₂, less this stack's.", "check_against_measurements": "This method missed its check: for six elements, differences between mean shifts were 0.32 V off, where 0.25 was allowed and predicting no change gives 0.44. That supports a large change's direction, and not its size. The other quantities are unchecked. Measured with Al alone, in other stacks: +40 mV for each 10¹⁴/cm² (Suarez-Segovia et al., IEEE Electron Device Letters), and +0.12 V for 0.56 nm of its oxide (Zheng et al., IEEE Transactions on Electron Devices, 2022). No measured shift was compared for Li.", "limits": "There is no silicon channel, gate metal or fixed charge, and the layer was put at the interface by hand. The potentials have no explicit long-range electrostatics. PET-MAD's energies favour large dipoles more than r²SCAN's do, so it probably exaggerates differences between layers. The slab's free faces can set its gap. The melt's height is fixed by an assumed volume for each oxide, which the added thickness mostly repeats.", "note": "This is one small glass. Its step scatters from glass to glass by 0.6 to 1.2 V, depending on the layer, so only the mean of many is a prediction. A state's shares are as the DFT code divides it among the atoms, and another division would give other shares.", "zero_of_the_shifts": "The blank only adds HfO₂ to HfO₂, which should shift nothing, yet its vacuum step lies 0.26 ± 0.05 V from that of the stack with no layer, for an unknown cause. So the zero of these shifts is unsure by about that much, and those from the blank were mostly more negative than the measured ones.", "threshold_shift_of_all_cells_V": {"mean": -0.305, "standard_error": 0.081, "cells": 128, "mean_from_the_stack_with_no_layer": -0.041}, "r2SCAN": {"vacuum_step_hafnia_less_silica_eV": -0.604, "slab_gap_eV": 4.049, "highest_filled_state_shares": {"Si": 0.0, "O": 0.95, "Hf": 0.04, "Al": 0.01, "Li": 0.0}, "lowest_empty_state_shares": {"Si": 0.0, "O": 0.39, "Hf": 0.61, "Al": 0.0, "Li": 0.0}, "threshold_shift_V": -0.017, "largest_force_left_eV_per_angstrom": 0.115, "dopants": {"Al": {"effective_coordination_number": 4.07, "oxygen_bond_angstrom": 1.774, "share_of_its_oxygens_on_Si": 0.39, "share_of_its_oxygens_on_Hf": 0.61}, "Li": {"effective_coordination_number": 2.92, "oxygen_bond_angstrom": 1.956, "share_of_its_oxygens_on_Si": 0.57, "share_of_its_oxygens_on_Hf": 0.43}}, "Si_O_Si_bridges": 42, "oxygens_on_one_Si": 12, "O_O_bonds": 0}, "structure_from_the_learned_potentials": {"cell_angstrom": [10.5, 10.5, 29.0], "elements": "Si O O Si Si O O O O Si O O O Si O Si O Si O O O O Si O Si Si Si Si O O Si O O O Si Si Si Si O O O O Si O O O Si O O O O O O O O Si O O O O O O O O O Si O Si O Si O Si O O O Hf O O Hf O Hf Hf Hf O O Hf Hf O Hf O O O Hf O Hf O O O O O Hf Hf O O Hf O Hf O O O O O O Hf Hf O O Hf O O O O O Hf O Hf O O O Hf O Hf O O O Hf Hf O O Hf O O O O O O O Al O Li O Al O O O Al Al Al O Li O Al", "tags": "011110101110101011011100011100110011010010000101001111111101111000100001212211212121211222211211112122212211112111122122121122222212211212112121111111111111111111", "positions_angstrom": [[6.169, 8.598, 8.855], [0.803, 9.953, 11.226], [9.869, 3.121, 10.182], [9.696, 9.947, 11.255], [7.796, 5.567, 11.908], [3.147, 6.063, 7.095], [6.904, 4.231, 11.748], [7.966, 6.501, 6.352], [5.384, 8.116, 10.161], [6.373, 7.294, 13.874], [0.687, 3.82, 15.297], [3.481, 0.656, 8.515], [5.949, 2.208, 15.843], [1.668, 5.991, 7.786], [8.896, 10.327, 12.61], [1.436, 3.488, 6.486], [3.3, 1.103, 14.978], [3.211, 0.032, 13.702], [7.749, 8.847, 9.046], [1.1, 5.815, 17.304], [5.147, 1.152, 10.54], [1.311, 7.389, 11.823], [9.06, 3.06, 6.832], [9.16, 4.525, 7.476], [2.323, 1.757, 8.703], [10.424, 4.039, 11.421], [10.311, 2.807, 14.268], [1.992, 6.258, 10.844], [2.502, 4.258, 5.473], [5.231, 5.897, 5.695], [8.496, 7.61, 9.827], [9.355, 5.173, 11.797], [0.892, 1.212, 9.224], [1.892, 6.64, 9.265], [4.426, 7.672, 11.369], [5.926, 3.445, 12.799], [6.396, 6.218, 6.839], [1.804, 8.938, 12.003], [6.425, 4.864, 7.776], [9.197, 1.808, 7.865], [5.289, 7.408, 12.681], [5.918, 7.503, 7.695], [6.14, 3.351, 7.199], [2.119, 2.193, 7.15], [5.834, 2.175, 8.269], [2.926, 2.529, 10.053], [3.899, 4.96, 6.123], [3.336, 8.889, 11.446], [10.445, 3.09, 5.892], [4.702, 3.563, 6.45], [5.693, 4.25, 14.136], [3.306, 0.985, 12.378], [1.302, 4.82, 11.078], [3.589, 6.294, 11.124], [0.533, 1.445, 14.722], [3.905, 1.984, 11.265], [4.525, 3.254, 12.003], [9.079, 0.593, 10.239], [7.493, 2.953, 6.317], [3.822, 4.233, 16.383], [7.545, 6.604, 10.671], [9.398, 8.404, 10.878], [6.619, 1.974, 13.136], [9.209, 6.753, 8.683], [0.376, 6.528, 6.865], [5.028, 0.92, 8.934], [0.153, 3.102, 12.714], [9.854, 1.72, 9.348], [5.696, 10.062, 8.434], [9.309, 6.097, 7.235], [1.32, 4.409, 7.846], [0.048, 4.88, 16.432], [7.387, 10.264, 21.709], [4.411, 6.797, 17.584], [2.133, 2.529, 23.475], [5.637, 3.9, 21.999], [5.438, 9.978, 16.395], [3.583, 1.53, 17.426], [3.889, 6.484, 23.102], [7.235, 7.98, 17.149], [2.137, 3.899, 22.002], [3.026, 4.855, 18.125], [9.136, 9.15, 22.002], [6.711, 4.888, 16.718], [5.64, 5.339, 23.526], [7.404, 1.265, 19.559], [0.484, 7.203, 19.431], [7.385, 7.738, 21.518], [0.389, 6.486, 23.102], [0.384, 7.738, 21.518], [9.137, 7.78, 23.475], [5.66, 8.662, 19.821], [4.008, 8.313, 15.919], [5.638, 0.089, 23.525], [0.481, 7.65, 16.005], [1.812, 1.229, 19.599], [4.452, 3.821, 19.072], [9.246, 3.898, 19.959], [2.134, 7.779, 23.477], [9.829, 6.067, 15.599], [2.136, 9.15, 22.003], [7.388, 6.485, 23.101], [3.882, 7.738, 21.519], [9.948, 9.005, 15.038], [0.387, 1.236, 23.1], [0.387, 10.263, 21.712], [0.504, 10.288, 19.033], [7.198, 2.854, 18.558], [1.934, 8.97, 19.911], [0.729, 0.666, 17.217], [0.383, 2.487, 21.516], [2.436, 6.502, 19.345], [8.758, 2.856, 14.617], [7.982, 4.665, 18.48], [7.58, 8.031, 19.233], [9.137, 0.088, 23.525], [3.88, 2.487, 21.516], [0.377, 2.857, 19.324], [0.388, 5.014, 21.712], [2.138, 0.088, 23.526], [1.605, 3.324, 17.686], [5.634, 2.53, 23.471], [9.175, 6.463, 19.061], [3.774, 8.07, 19.189], [2.14, 5.337, 23.527], [3.887, 1.236, 23.1], [9.134, 2.53, 23.471], [3.887, 5.014, 21.712], [5.634, 7.78, 23.473], [9.137, 3.901, 22.0], [6.686, 6.214, 18.864], [7.388, 1.237, 23.098], [3.886, 10.263, 21.712], [9.592, 1.201, 19.437], [5.442, 1.042, 19.75], [5.636, 9.151, 22.001], [3.778, 2.006, 19.423], [7.382, 2.49, 21.515], [2.02, 3.887, 19.954], [1.849, 1.972, 16.267], [9.138, 5.339, 23.525], [9.393, 8.946, 19.909], [7.388, 5.016, 21.71], [3.289, 9.106, 17.6], [7.494, 6.242, 13.337], [7.98, 0.27, 15.403], [7.593, 10.162, 18.322], [7.346, 1.859, 14.777], [5.577, 6.982, 15.289], [7.372, 0.996, 11.706], [1.852, 9.65, 13.461], [5.457, 3.983, 15.836], [4.264, 9.442, 14.193], [7.157, 8.652, 14.142], [2.295, 7.604, 15.338], [4.688, 1.015, 16.199], [7.114, 9.706, 16.688], [8.586, 9.562, 14.152], [9.602, 4.012, 17.412], [10.076, 0.26, 15.821], [0.374, 8.468, 17.854], [6.138, 6.52, 17.084]]}, "structure_after_r2SCAN": {"cell_angstrom": [10.5, 10.5, 29.0], "elements": "Si O O Si Si O O O O Si O O O Si O Si O Si O O O O Si O Si Si Si Si O O Si O O O Si Si Si Si O O O O Si O O O Si O O O O O O O O Si O O O O O O O O O Si O Si O Si O Si O O O Hf O O Hf O Hf Hf Hf O O Hf Hf O Hf O O O Hf O Hf O O O O O Hf Hf O O Hf O Hf O O O O O O Hf Hf O O Hf O O O O O Hf O Hf O O O Hf O Hf O O O Hf Hf O O Hf O O O O O O O Al O Li O Al O O O Al Al Al O Li O Al", "tags": "011110101110101011011100011100110011010010000101001111111101111000100001212211212121211222211211112122212211112111122122121122222212211212112121111111111111111111", "positions_angstrom": [[6.169, 8.598, 8.855], [0.845, 9.967, 11.207], [9.881, 3.135, 10.161], [9.739, 9.97, 11.25], [7.835, 5.604, 11.901], [3.147, 6.063, 7.095], [6.945, 4.271, 11.729], [7.966, 6.501, 6.352], [5.392, 8.113, 10.155], [6.447, 7.379, 13.832], [0.787, 3.931, 15.23], [3.481, 0.656, 8.515], [6.05, 2.368, 15.84], [1.668, 5.991, 7.786], [8.983, 10.401, 12.608], [1.436, 3.488, 6.486], [3.383, 1.221, 14.954], [3.254, 0.139, 13.687], [7.749, 8.847, 9.046], [1.232, 5.967, 17.195], [5.14, 1.161, 10.536], [1.343, 7.425, 11.834], [9.06, 3.06, 6.832], [9.16, 4.525, 7.476], [2.323, 1.757, 8.703], [10.447, 4.062, 11.391], [10.403, 2.884, 14.242], [2.008, 6.285, 10.85], [2.502, 4.258, 5.473], [5.231, 5.897, 5.695], [8.515, 7.631, 9.827], [9.39, 5.206, 11.766], [0.892, 1.212, 9.224], [1.892, 6.64, 9.265], [4.445, 7.688, 11.374], [5.961, 3.509, 12.785], [6.396, 6.218, 6.839], [1.851, 8.977, 12.01], [6.425, 4.864, 7.776], [9.197, 1.808, 7.865], [5.316, 7.439, 12.678], [5.918, 7.503, 7.695], [6.14, 3.351, 7.199], [2.119, 2.193, 7.15], [5.834, 2.175, 8.269], [2.944, 2.568, 10.017], [3.899, 4.96, 6.123], [3.37, 8.919, 11.434], [10.445, 3.09, 5.892], [4.702, 3.563, 6.45], [5.712, 4.35, 14.096], [3.278, 1.077, 12.348], [1.326, 4.842, 11.061], [3.603, 6.316, 11.129], [0.657, 1.545, 14.703], [3.923, 2.042, 11.239], [4.575, 3.301, 11.964], [9.091, 0.587, 10.223], [7.493, 2.953, 6.317], [3.924, 4.411, 16.356], [7.564, 6.634, 10.671], [9.419, 8.433, 10.87], [6.667, 2.05, 13.15], [9.209, 6.753, 8.683], [0.376, 6.528, 6.865], [5.028, 0.92, 8.934], [0.197, 3.124, 12.674], [9.854, 1.72, 9.348], [5.696, 10.062, 8.434], [9.309, 6.097, 7.235], [1.32, 4.409, 7.846], [0.17, 5.033, 16.338], [7.522, 10.504, 21.674], [4.541, 6.991, 17.573], [2.268, 2.769, 23.44], [5.772, 4.14, 21.964], [5.545, 10.155, 16.344], [3.686, 1.715, 17.396], [4.024, 6.724, 23.067], [7.34, 8.171, 17.112], [2.272, 4.139, 21.966], [3.117, 5.049, 18.09], [9.271, 9.39, 21.967], [6.813, 5.062, 16.679], [5.774, 5.578, 23.49], [7.544, 1.476, 19.558], [0.597, 7.42, 19.436], [7.52, 7.978, 21.483], [0.524, 6.725, 23.067], [0.519, 7.977, 21.482], [9.272, 8.02, 23.44], [5.784, 8.86, 19.781], [4.132, 8.472, 15.899], [5.773, 0.328, 23.49], [0.597, 7.796, 15.997], [1.934, 1.435, 19.578], [4.557, 4.013, 19.031], [9.39, 4.12, 19.918], [2.269, 8.018, 23.442], [9.965, 6.214, 15.492], [2.271, 9.389, 21.968], [7.523, 6.725, 23.066], [4.016, 7.977, 21.484], [10.025, 9.134, 15.045], [0.522, 1.476, 23.064], [0.522, 10.503, 21.676], [0.621, 10.483, 19.022], [7.354, 3.047, 18.532], [2.069, 9.187, 19.882], [0.796, 0.905, 17.226], [0.518, 2.727, 21.48], [2.535, 6.716, 19.295], [8.853, 2.942, 14.61], [8.128, 4.86, 18.428], [7.701, 8.227, 19.209], [9.272, 0.328, 23.49], [4.015, 2.727, 21.481], [0.505, 3.045, 19.294], [0.523, 5.254, 21.677], [2.272, 0.327, 23.491], [1.707, 3.515, 17.645], [5.769, 2.77, 23.436], [9.313, 6.673, 19.012], [3.892, 8.266, 19.157], [2.274, 5.577, 23.492], [4.022, 1.476, 23.065], [9.269, 2.77, 23.436], [4.022, 5.253, 21.677], [5.769, 8.02, 23.438], [9.272, 4.141, 21.964], [6.823, 6.408, 18.828], [7.522, 1.476, 23.063], [4.021, 10.503, 21.677], [9.706, 1.398, 19.458], [5.576, 1.261, 19.733], [5.771, 9.391, 21.966], [3.901, 2.203, 19.399], [7.517, 2.729, 21.48], [2.133, 4.109, 19.912], [1.957, 2.152, 16.245], [9.273, 5.578, 23.49], [9.536, 9.149, 19.874], [7.523, 5.256, 21.674], [3.422, 9.301, 17.567], [7.543, 6.286, 13.327], [8.049, 0.376, 15.38], [7.709, 10.353, 18.323], [7.428, 1.974, 14.774], [5.688, 7.123, 15.274], [7.391, 0.962, 11.784], [1.907, 9.727, 13.449], [5.555, 4.147, 15.814], [4.342, 9.569, 14.137], [7.236, 8.75, 13.98], [2.407, 7.798, 15.329], [4.776, 1.181, 16.168], [7.203, 9.898, 16.712], [8.655, 9.652, 14.155], [9.706, 4.207, 17.332], [10.194, 0.384, 15.813], [0.522, 8.657, 17.826], [6.261, 6.697, 17.061]]}, "run_times": ["melt and quench of 2 cells with the learned potential PET-MAD, 64 runs (162 atoms): 2,732 to 5,122 s each on 4 vCPUs (AMD EPYC, Intel Xeon).", "r²SCAN relaxation, 128 runs (162 atoms): 128 to 1,038 s each on 16 vCPUs (AMD EPYC, Intel Xeon).", "HSE06 single point, 4 runs (162 atoms): 562 to 957 s each on 16 vCPUs (AMD EPYC, Intel Xeon)."]}